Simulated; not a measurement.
{"formula": "Ir2TaIn", "space_group": "P4/mmm", "property": "electric field gradients and quadrupole couplings", "method": {"name": "r²SCAN", "program": "dft", "known_error": "These runs use's own PAW data, which differ from the ground state's."}, "notes": ["The gradients are for atoms at rest. Vzz is the tensor's principal value of largest size. A coupling is the size of eQVzz/h, for the isotope's tabulated quadrupole moment Q (Stone, IAEA, INDC(NDS)-0833, 2021).", "Spin–orbit coupling is left out, which can move the gradients at and beside Ir, Ta and In. In our tests it moved some heavy elements' by next to nothing, and Bi's in Bi₂Se₃ by over half."], "caution": "Some of these results are doubtful; see the notes after them.", "structure": {"cell": {"a": 2.952, "c": 7.507}, "sites": [["Ir", "2g", 0, 0, 0.2385], ["Ta", "1c", 0.5, 0.5, 0], ["In", "1d", 0.5, 0.5, 0.5]], "relaxed_in": "r²SCAN", "starting_structure": "a calculated one from the Alexandria database"}, "values": {"sites": {"Ir": {"Vzz_1e21_V_per_m2": 9.91, "asymmetry": 0.0, "Vzz_axis": "along c", "isotope": "191Ir", "quadrupole_coupling_size_MHz": 196, "highest_NQR_line_MHz": 97.8}, "Ta": {"Vzz_1e21_V_per_m2": 2.42, "asymmetry": 0.0, "isotope": "181Ta", "quadrupole_coupling_size_MHz": 185, "highest_NQR_line_MHz": 39.7}, "In": {"Vzz_1e21_V_per_m2": -2.69, "asymmetry": 0.0, "isotope": "115In", "quadrupole_coupling_size_MHz": 50.1, "highest_NQR_line_MHz": 8.35}}}, "ground_state": {"method": "r²SCAN", "program": "dft", "energy_above_hull_meV_per_atom": 79, "magnetic_order": "none"}, "notes_on_the_results": {"notes": ["By Löwdin's projections in the DFT code, Ir's d orbitals hold 8.06 electrons, and dxy + dx²−y² − (dxz + dyz)/2 − dz² is −0.10, with z along the axis of Vzz. These counts move charge from anions to cations, so they compare only between sites with like neighbours, and to about 0.03 electron. A positive imbalance makes Vzz more positive, but uneven p orbitals, which aren't counted, often outweigh it.", "The gradient at Ir is less sure than the known error says.", "At Ta and In, a coarser mesh of k-points may change the gradient by up to a quarter, or by 0.04 × 10²¹ V/m² where it is small."]}, "run_times": {"this_property": ["r²SCAN single point with electric field gradients (4 atoms, 15,680 k-points): 2.1 min on 4 vCPUs (Intel Xeon).", "r²SCAN single point with electric field gradients on a coarser k-mesh as a check (4 atoms, 6,174 k-points): 48 s on 4 vCPUs (Intel Xeon).", "r²SCAN single point (4 atoms, 3,072 k-points): 23 s on 4 vCPUs (Intel Xeon).", "Together these used 13 vCPU-minutes."]}}